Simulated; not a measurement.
{"formula": "Ti(AsO4)F", "space_group": "C2/c", "property": "lattice thermal conductivity", "of": {"temperature_K": 600}, "method": {"name": "the phonons' Boltzmann equation with three-phonon, four-phonon and isotope scattering, and wave-like tunnelling between branches, on forces from r²SCAN", "program": "The DFT code, phono3py 4.13 and FourPhonon 1.3, with our own scripts for the force constants", "known_error": "In our test of r²SCAN near 300 K on 7 crystals with such strongly damped phonons, it was typically a factor of 1.4 from the measured value, and mostly too low."}, "notes": ["The crystal is taken as perfectly ordered, and any mixing of its elements on one kind of site, as in a solid solution, would usually lower the conductivity, and greatly if their masses differ widely.", "The conductivity is a mean over directions, for the perfect lattice as it is at 0 K, whether or not that survives to this temperature.", "The force constants were fitted to the forces in 100 randomly displaced supercells, with Born charges found by perturbation theory with r²SCAN.", "The strongest bonds set the cubic forces' share, which says little of a loosely held atom.", "The carriers' medians are weighted by the heat that each mode carries, and that of the free path needn't be the product of the other two. These medians follow whichever modes still carry the heat, so more scattering can raise them.", "The carriers' speed along a direction is only its part that way, and the figures that name no direction are of the mean.", "Branches are counted from the lowest at each wavevector.", "The phonons' mesh has 490 wavevectors, and a listed mode's share of the heat is that of all its equivalent wavevectors together. The modes nearest Γ also stand for the longer waves that the mesh misses, so their shares, and those of the lowest frequencies, depend on the mesh. The four-phonon rates are sampled at random, so the lifetime and share of a mode that is scattered mostly that way can be far off.", "Tunnelling between branches is in the conductivity, and is left out of the shares of the heat and of the medians.", "An element's sites are numbered in the order in which the structure lists them.", "Wavevectors q are in the reciprocal axes of the conventional cell.", "The remaining notes are on the crystal's structure and ground state.", "In a wide-gap oxide of Ti, V, Nb, Ta, Mo or W, the gap in r²SCAN is typically 0 to 15% below the measured edge of absorption, by our tests."], "caution": "Some of these results are doubtful; see the notes after them.", "values": {"conductivity_W_per_m_K": 3.0, "conductivity_by_axis_W_per_m_K": {"a": 3.9, "b": 1.8, "c": 3.6}, "principal_conductivities_W_per_m_K": [1.8, 3.4, 3.9], "isotopically_pure_conductivity_W_per_m_K": 3.0, "conductivity_in_100_nm_grains_W_per_m_K": 2.7, "conductivity_by_axis_within_one_100_nm_grain_W_per_m_K": {"a": 3.5, "b": 1.6, "c": 3.3}, "frequency_below_which_heat_is_carried_in_100_nm_grains_cm-1": {"50%": 83, "90%": 352}, "percent_of_heat_by_the_lowest_three_branches_in_100_nm_grains": 58, "lattice_thermal_diffusivity_mm2_per_s": 1.0, "isochoric_heat_capacity_MJ_per_m3_K": 2.93, "heat_carriers": {"median_free_path_nm": 5.1, "median_speed_km_per_s": 3.0, "median_lifetime_ps": 1.9, "percent_of_heat_capacity_that_carries_half_the_heat": 1.7}, "heat_carriers_along_the_best_direction": {"median_speed_km_per_s": 2.8, "median_lifetime_ps": 1.9, "percent_of_heat_capacity_that_carries_half_the_heat": 0.81}, "heat_carriers_along_the_worst_direction": {"median_speed_km_per_s": 1.7, "median_lifetime_ps": 2.0, "percent_of_heat_capacity_that_carries_half_the_heat": 0.79}, "frequency_below_which_heat_is_carried_cm-1": {"50%": 73, "90%": 333}, "percent_of_heat_by_frequency_cm-1": {"0 to 50": 32, "50 to 100": 30, "100 to 150": 11, "150 to 200": 5, "200 to 250": 3, "250 to 300": 5, "300 to 350": 4, "350 to 400": 3, "400 to 450": 2, "over 450": 4}, "percent_of_heat_by_branch": {"1": 22, "2": 24, "3": 17, "4": 4, "5": 3, "6": 2, "7 to 42": 27}, "modes_that_carry_the_most_heat": [{"branch": 2, "at": "q = (0, 0, 1/7)", "equivalent_wavevectors": 2, "frequency_cm-1": 33, "speed_km_per_s": 6.1, "lifetime_ps": 9.7, "percent_of_heat": 2.7}, {"branch": 2, "at": "q = (0, 1/7, 1/7)", "equivalent_wavevectors": 4, "frequency_cm-1": 41, "speed_km_per_s": 5.4, "lifetime_ps": 6.4, "percent_of_heat": 2.4}, {"branch": 1, "at": "q = (1/5, 0, −1/7)", "equivalent_wavevectors": 2, "frequency_cm-1": 31, "speed_km_per_s": 4.2, "lifetime_ps": 14, "percent_of_heat": 2.4}, {"branch": 2, "at": "q = (1/5, 1/7, −1/7)", "equivalent_wavevectors": 4, "frequency_cm-1": 38, "speed_km_per_s": 3.9, "lifetime_ps": 8.8, "percent_of_heat": 2.0}, {"branch": 3, "at": "q = (0, 1/7, 0)", "equivalent_wavevectors": 2, "frequency_cm-1": 24, "speed_km_per_s": 3.5, "lifetime_ps": 22, "percent_of_heat": 1.8}, {"branch": 1, "at": "q = (1/5, 1/7, −1/7)", "equivalent_wavevectors": 4, "frequency_cm-1": 33, "speed_km_per_s": 3.0, "lifetime_ps": 12, "percent_of_heat": 1.5}, {"branch": 1, "at": "q = (1/5, 1/7, 0)", "equivalent_wavevectors": 4, "frequency_cm-1": 35, "speed_km_per_s": 3.2, "lifetime_ps": 10, "percent_of_heat": 1.5}, {"branch": 3, "at": "q = (0, 1/7, 1/7)", "equivalent_wavevectors": 4, "frequency_cm-1": 50, "speed_km_per_s": 4.9, "lifetime_ps": 4.5, "percent_of_heat": 1.4}], "heat_capacity_weighted_anharmonic_linewidth_percent_of_frequency": 5.4, "cubic_forces_at_classical_thermal_displacements_percent_of_harmonic": 22, "four_phonon_percent_of_heat_carrying_phonons_scattering": 21, "tunnelling_percent_of_conductivity": 29}, "structure": {"cell": {"a": 7.58, "b": 7.289, "c": 7.474, "beta": 119.65}, "sites": [["Ti", "4c", 0.25, 0.25, 0], ["As", "4e", 0, 0.1342, 0.25], ["O", "8f", 0.1156, 0.2702, 0.1589], ["O", "8f", 0.1716, -0.0007, 0.9412], ["F", "4e", 0, 0.6797, 0.25]], "relaxed_in": "r²SCAN", "starting_structure": "a guess, made by putting other elements into another crystal's structure, and relaxing or resizing it with learned potentials"}, "ground_state": {"method": "r²SCAN", "program": "dft", "energy_above_hull_meV_per_atom": 0, "magnetic_order": "none"}, "notes_on_the_results": {"notes": ["The direction of the lowest principal value lies along b.", "The conductivity would be 21% higher without four-phonon scattering, and 1% lower in the relaxation-time approximation.", "Our own correction for the longest sound waves, which phono3py's mesh samples poorly, gives 9% of the conductivity.", "The grains' walls are taken to scatter every phonon. The conductivity in grains includes 0.87 W/(m K) of tunnelling, which was calculated again with the walls' scattering added to the modes' widths. The values by axis within one grain include tunnelling.", "Tunnelling isn't calculated again for the mean values without four-phonon scattering and with one isotope of each element, but is held at 0.87 W/(m K).", "By the fitted force constants, the lowest optical mode at Γ is 83 cm⁻¹, with 59% of its kinetic energy on O (33% on O1 and 26% on O2), 25% on As and 16% on F; and the lowest mode of the waves that double the cell, at q = (1/2, 1/2, 1/2), is 47 cm⁻¹, with 36% of its kinetic energy on Ti, 34% on O (18% on O2 and 16% on O1), 20% on As and 11% on F. A mode can be low because its atoms are heavy, so these shares needn't show which atom is held most loosely.", "At 600 K its phonons are strongly damped. Heat then also shifts their frequencies, which is left out, and can change the value by a third or more.", "A separate calculation of its harmonic spectrum, by frozen waves, found no imaginary mode at its own wavevectors."]}, "run_times": {"this_property": ["Drawing of randomly displaced supercells: 2 s on 4 vCPUs (AMD EPYC).", "r²SCAN single point, 48 runs: from 11 s (42 atoms, 4 k-points) to 28 s (70 atoms, 4 k-points) on 4 vCPUs (AMD EPYC), summing to 17 min.", "r²SCAN single point, 56 runs: from 7 s (56 atoms, 2×2×2 k-mesh) to 16 s (70 atoms, 12 k-points) on 16 vCPUs (AMD EPYC), summing to 9.8 min.", "r²SCAN DFPT permittivity and Born charges with their ground state (14 atoms, 63 k-points, further k-points of its own for the field's response): 15 s on 16 vCPUs (AMD EPYC).", "phono3py and FourPhonon, phonon Boltzmann transport with three-phonon scattering and randomly sampled four-phonon processes, after a fit of force constants to given forces (14 atoms, 490 three-phonon q-points): 5.4 min on 16 vCPUs (AMD EPYC).", "Together these used 5.2 vCPU-hours."]}}